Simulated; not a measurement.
{"formula": "Sc2MoC3", "space_group": "Pbam", "property": "electric field gradients and quadrupole couplings", "method": {"name": "r²SCAN", "program": "dft", "known_error": "In our tests on 74 crystals, 83 quadrupole couplings of various elements lay typically 10% from the measured ones, and within 25% four times in five, though small ones can be far off."}, "notes": ["The gradients are for atoms at rest. Vzz is the tensor's principal value of largest size. A coupling is the size of eQVzz/h, for the isotope's tabulated quadrupole moment Q (Stone, IAEA, INDC(NDS)-0833, 2021). A site's number counts its element's sites in the structure's order."], "caution": "Some of these results are doubtful; see the notes after them.", "structure": {"cell": {"a": 5.921, "b": 14.516, "c": 3.343}, "sites": [["Sc", "2a", 0, 0, 0], ["Sc", "2d", 0, 0.5, 0.5], ["Sc", "4g", 0.1279, 0.3179, 0], ["Mo", "4h", 0.1945, 0.1532, 0.5], ["C", "4g", 0.1732, 0.5881, 0], ["C", "4h", 0.1204, 0.7803, 0.5], ["C", "4h", 0.1496, 0.8843, 0.5]], "relaxed_in": "r²SCAN", "starting_structure": "a guess, made by putting other elements into another crystal's structure, and relaxing or resizing it with learned potentials"}, "values": {"sites": {"Sc1": {"Vzz_1e21_V_per_m2": -4.77, "asymmetry": 0.22, "Vzz_axis": "towards a neighbouring C", "isotope": "45Sc", "quadrupole_coupling_size_MHz": 25.4, "highest_NQR_line_MHz": 5.41}, "Sc2": {"Vzz_1e21_V_per_m2": 6.42, "asymmetry": 0.01, "Vzz_axis": "at 89° to its shortest bond (to C)", "isotope": "45Sc", "quadrupole_coupling_size_MHz": 34.2, "highest_NQR_line_MHz": 7.32}, "Sc3": {"Vzz_1e21_V_per_m2": -2.74, "asymmetry": 0.65, "Vzz_axis": "towards a neighbouring C", "isotope": "45Sc", "quadrupole_coupling_size_MHz": 14.6, "highest_NQR_line_MHz": 2.98}, "Mo": {"Vzz_1e21_V_per_m2": 11.8, "asymmetry": 0.39, "isotope": "95Mo", "quadrupole_coupling_size_MHz": 6.29, "highest_NQR_line_MHz": 1.83}, "C1": {"Vzz_1e21_V_per_m2": -0.51, "asymmetry": 0.77}, "C2": {"Vzz_1e21_V_per_m2": -1.29, "asymmetry": 0.75}, "C3": {"Vzz_1e21_V_per_m2": -0.85, "asymmetry": 0.86}}}, "ground_state": {"method": "r²SCAN", "program": "dft", "energy_above_hull_meV_per_atom": 60, "magnetic_order": "none"}, "notes_on_the_results": {"notes": ["At Mo, C1, C2 and C3, a coarser mesh of k-points may change the gradient by up to a quarter, or by 0.04 × 10²¹ V/m² where it is small.", "Where the asymmetry is near 1, Vzz's sign and axis say little."]}, "run_times": {"this_property": ["r²SCAN single point with electric field gradients, 2 runs (24 atoms): 20 s (336 k-points) and 29 s (672 k-points) on 16 vCPUs (Intel Xeon)."]}}